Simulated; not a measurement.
{"formula": "PdSe", "space_group": "P4_2/mbc", "property": "a calculation that gave no result", "of": "a U for most anions' p and metals' d shells, and the gap", "method": {"name": "ACBN0, starting from the crystal as relaxed in r²SCAN", "program": "Octopus 16.4", "in_general": "ACBN0 gives most anions' p shells and most metals' filled or filling d shells a U, from their Hartree–Fock energy, self-consistently in PBEsol without spin–orbit coupling. Its orbitals aren't orthogonalised, which can change gaps by 1 eV. A magnet starts from its ground state's order, and its orbitals' states aren't searched. On 67 crystals, four magnetic, our tests missed measured gaps by 0.5 eV on average, and by up to 2.4. Our own scripts read the gaps from them."}, "notes": ["Its times may leave out other runs that it had begun."], "structure": {"cell": {"a": 11.688, "c": 7.057}, "sites": [["Pd", "8g", 0.1128, 0.6128, 0.25], ["Pd", "8h", 0.0448, 0.1303, 0], ["Pd", "8h", 0.2314, 0.3578, 0], ["Se", "8g", 0.4036, 0.9036, 0.25], ["Se", "16i", 0.1103, 0.823, 0.2245]], "relaxed_in": "r²SCAN", "starting_structure": "a measured one from the Crystallography Open Database"}, "notes_on_the_results": {"notes": ["The calculation was stopped at our limit on time or memory, which doesn't show that ACBN0 fails here."]}, "run_times": {"this_calculation": ["Octopus, PBEsol ACBN0 self-consistent DFT+U ground state, unfinished (48 atoms, 2×2×2 k-mesh, 42×70×70 real-space grid): 9.8 h on 60 vCPUs (Intel Xeon)."]}}